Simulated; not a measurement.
{"formula": "ScAu6Zn6", "space_group": "Immm", "property": "orbital make-up of the electronic states", "method": {"name": "r²SCAN, with Löwdin's projections of the states", "program": "our DFT code", "known_error": "In our tests on 61 crystals, our DFT code and VASP agreed within 0.05 eV on a centre and 1 point on a share nine times in ten, but another choice of orbitals often changes a share by 10 to 60% of itself, and typically moves a centre by 0.1 eV, or by 0.3 for an early metal's d and 0.7 for a metal's p."}, "notes": ["Our DFT code projects the states on free atoms' orbitals, made orthogonal by Löwdin's method, and our own script averages over energy, so counts and shares are approximate.", "A shell's centre is the mean energy of the middle 80% of its filled states, over all its element's atoms, and its marks are the means around their 10% and 90% points. Its count includes its share of the bonds, so a formally empty shell has one too.", "In our tests against measurement (in arXiv:1505.05245 and arXiv:2007.11150), r²SCAN put the d states of Zn and Cd 1.6 to 3.2 eV too high.", "Energies are from the Fermi level, and states are counted down to −12 eV, or −17 for Sc 3d and Zn 3d. A shell may have gaps between its marks, so its centre is a mean and needn't be a level. Weight in a distant band can pull a mark far out, and the centre too.", "Densities of states are of both spins, and are converged to about 5%, except beside narrow peaks and in dips. Those at the Fermi level are averaged over about 0.1 eV, so beside a steep edge they take in its tail.", "The d shell of Sc is wide enough to take in part of the neighbours' states, so its weight in the filled states and at the Fermi level can be too high.", "These states are calculated without spin–orbit coupling, which would split Au 5d."], "caution": "Some of these results are doubtful; see the notes after them.", "values": {"filled_shells": {"Sc 3d": {"electrons_per_atom": 1.9, "centre_eV": -2.48, "lower_mark_eV": -6.5, "upper_mark_eV": -0.2}, "Au 5d": {"electrons_per_atom": 9.8, "centre_eV": -4.92, "lower_mark_eV": -6.7, "upper_mark_eV": -3.6}, "Zn 3d": {"electrons_per_atom": 10.0, "centre_eV": -7.87, "lower_mark_eV": -8.4, "upper_mark_eV": -6.9}}, "states_at_the_fermi_level_per_eV_per_atom": 0.34, "mean_states_per_eV_per_atom_in_ranges_from_the_fermi_level": {"−1.5 to 0 eV": 0.29, "−0.3 to 0 eV": 0.33, "0 to 0.3 eV": 0.31, "0 to 1.5 eV": 0.33}, "shares_at_the_fermi_level_percent": {"Sc 3d": 24, "Au 5d": 9, "Zn 3d": 1, "the rest": 65}, "states_at_the_fermi_level_per_eV_per_atom_of_its_element": {"Sc 3d": 1.07, "Au 5d": 0.067, "Zn 3d": 0.007}}, "structure": {"cell": {"a": 5.175, "b": 8.903, "c": 9.185}, "sites": [["Sc", "2a", 0, 0, 0], ["Au", "4g", 0, 0.3306, 0], ["Au", "4i", 0, 0, 0.3336], ["Au", "4j", 0.5, 0, 0.1667], ["Zn", "4h", 0, 0.2546, 0.5], ["Zn", "8k", 0.25, 0.25, 0.25]], "relaxed_in": "r²SCAN", "starting_structure": "a calculated one from the Alexandria database"}, "ground_state": {"method": "r²SCAN", "program": "our DFT code", "energy_above_hull_meV_per_atom": 14, "magnetic_order": "none"}, "notes_on_the_results": {"notes": ["Within 1.5 eV of the Fermi level the density of states, per eV and atom and averaged over about 0.1 eV, is highest (0.59) at the upper end of that range. Within 1.5 eV of the Fermi level it is lowest (0.24) at −1.20 eV.", "The rest of the states lies in shells that aren't named, such as most elements' outer s, or in no orbital, as between the atoms. At the Fermi level it is so large that the named shells are a poor description. Most metals' empty p shells aren't projected on, so their neighbours' counts and shares take in part of that weight."]}, "run_times": {"this_property": ["Our DFT code, r²SCAN single point with density of states (13 atoms, 8×8×8 k-mesh, 15×15×15 k-mesh for the density of states): 91 s on 16 vCPUs (Intel Xeon)."]}}